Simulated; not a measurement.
{"formula": "Sr2Ca3LaTe6", "space_group": "C2/m", "property": "plasma frequency and Fermi velocity", "method": {"name": "r²SCAN+rVV10", "program": "The DFT code and BoltzTraP2 26.3.1", "known_error": "In our tests on 28 metals, its plasma frequencies missed the measured ones by 13% in the median and were mostly too high, most of all in the magnets Fe and FeSn, at 1.7 and 2.6 times the measured."}, "notes": ["BoltzTraP2 interpolated the bands from 384 irreducible k-points. The sums over the Fermi surface are at 300 K, without spin–orbit coupling. The plasma frequency is Drude's, unscreened. All electrons are taken to have one mean free path λ, which isn't calculated. Correlations that make electrons heavier are left out."], "values": {"plasma_frequency_eV": 2.29, "rms_fermi_velocity_1e5_m_per_s": 5.36, "resistivity_times_mean_free_path_1e-16_ohm_m2": 51.5, "lowest_plasma_frequency_eV": 1.97, "highest_plasma_frequency_eV": 2.52, "resistivity_times_mean_free_path_along_best_axis_1e-16_ohm_m2": 44.6, "resistivity_times_mean_free_path_along_worst_axis_1e-16_ohm_m2": 68.7}, "structure": {"cell": {"a": 19.916, "b": 4.553, "c": 9.162, "beta": 103.16}, "sites": [["Sr", "4i", 0.333, 0, 0.1651], ["Ca", "2a", 0, 0, 0], ["Ca", "4i", 0.333, 0, 0.6669], ["La", "2c", 0, 0, 0.5], ["Te", "4i", 0.1634, 0, 0.0914], ["Te", "4i", 0.1677, 0, 0.5754], ["Te", "4i", 0.4972, 0, 0.7534]], "relaxed_in": "r²SCAN+rVV10", "starting_structure": "a calculated one from the Alexandria database"}, "ground_state": {"method": "r²SCAN+rVV10", "program": "dft", "energy_above_hull_meV_per_atom": 29, "magnetic_order": "none"}, "notes_on_the_results": {"notes": ["The plasma frequency is 2.52 eV along b, 2.34 at 3° from c and 1.97 at 3° from the normal to the bc plane, with a root mean square of 2.29. On their own k-mesh, these sums have 0.24 states per eV and atom at the Fermi level.", "The resistivity times λ is 44.6 × 10⁻¹⁶ Ω m² along b, 47.1 at 3° from c and 68.7 at 3° from the normal to the bc plane, with a harmonic mean of 51.5.", "The remaining notes are on the crystal's structure and ground state.", "The ground state's Fermi level lies about 0.7 eV above a gap of about 1.5 eV, with 1 electron between them for every 12 atoms."]}, "run_times": {"this_property": ["r²SCAN+rVV10 single point with band energies, 5 runs (12 atoms, 135 k-points): from 13 s (bands at 168 k-points) to 50 s (bands at 320 k-points) on 16 vCPUs (AMD EPYC), summing to 2.5 min.", "BoltzTraP2, band interpolation and Boltzmann transport, 3 runs (12 atoms): from 2 s (2 bands, 58 irreducible k-points) to 2 s (3 bands, 384 irreducible k-points) on 4 vCPUs (AMD EPYC), summing to 6 s.", "Together these used 41 vCPU-minutes."]}}